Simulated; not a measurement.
{"formula": "C6H4PbS2", "space_group": "P2_1/c", "property": "band gap", "method": {"name": "HSE06, without phonons or spin–orbit coupling, but for the values that name the coupling", "program": "dft", "known_error": "In our tests on 56 compounds of Tl, Pb or Bi, HSE06 without spin–orbit coupling missed the measured gap by 0.5 eV on average, and was usually too wide."}, "notes": ["HSE06's band edges were sought on its k-mesh, at points where the ground state's bands lie at or near their edges, and where its own levels pointed to a narrower gap. So a place that symmetry doesn't fix is usually taken from those bands, and is only rough.", "The change that spin–orbit coupling makes to the gap is from HSE06 made self-consistent with it.", "In our tests on 16 gaps under 4 eV, HSE06 with the coupling was 0.2 eV narrower than measured on average, and it can be 1 eV narrower in an ionic crystal.", "Coordinates of k are in the reciprocal axes of the conventional cell."], "values": {"band_gap_eV": 1.84, "gap_type": "indirect", "valence_top_at": "near k = (0.1, 0.44, 0.31)", "conduction_bottom_at": "Γ", "least_direct_gap_eV": 1.95, "least_direct_gap_at": "Γ", "band_gap_with_spin_orbit_eV": 1.55, "least_direct_gap_with_spin_orbit_eV": 1.67}, "structure": {"cell": {"a": 7.41, "b": 5.157, "c": 17.494, "beta": 92.41}, "sites": [["Pb", "4e", 0.2485, 0.1281, 0.2496], ["C", "4e", 0.0484, 0.6817, 0.9459], ["C", "4e", 0.0532, 0.5346, 0.0774], ["C", "4e", 0.1015, 0.7149, 0.0222], ["C", "4e", 0.398, 0.1869, 0.9607], ["C", "4e", 0.4399, 0.2165, 0.0383], ["C", "4e", 0.4579, 0.53, 0.4213], ["H", "4e", 0.0876, 0.6756, 0.4041], ["H", "4e", 0.1813, 0.6174, 0.5392], ["H", "4e", 0.3168, 0.1654, 0.4315], ["H", "4e", 0.3931, 0.113, 0.5676], ["S", "4e", 0.1211, 0.5866, 0.1742], ["S", "4e", 0.4013, 0.5801, 0.3234]], "relaxed_in": "r²SCAN+rVV10", "starting_structure": "a measured one from the Crystallography Open Database"}, "ground_state": {"method": "r²SCAN+rVV10", "program": "dft", "energy_above_hull_meV_per_atom": 177, "band_gap_eV": 1.33, "band_gap_with_spin_orbit_eV": 1.07, "magnetic_order": "none"}, "run_times": {"this_property": ["HSE06 single point with band energies (52 atoms, 18 k-points, bands at 7 k-points): 60 s on 32 vCPUs (AMD EPYC).", "HSE06 single point with band energies (52 atoms, 8 k-points, bands at 2 k-points): 46 s on 16 vCPUs (AMD EPYC).", "HSE06+SOC single point with band energies (52 atoms, 8 k-points, bands at 2 k-points): 5.7 min on 16 vCPUs (AMD EPYC).", "Together these used 2.2 vCPU-hours."]}}